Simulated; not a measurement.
{"formula": "Zr2CoNi", "space_group": "P-1", "property": "plasma frequency and Fermi velocity", "method": {"name": "r²SCAN", "program": "The DFT code and BoltzTraP2 26.3.1", "known_error": "In our tests on 28 metals, its plasma frequencies missed the measured ones by 13% in the median and were mostly too high, most of all in the magnets Fe and FeSn, at 1.7 and 2.6 times the measured."}, "notes": ["BoltzTraP2 interpolated the bands from 9005 irreducible k-points. The sums over the Fermi surface are at 300 K, without spin–orbit coupling. The plasma frequency is Drude's, unscreened. All electrons are taken to have one mean free path λ, which isn't calculated. Correlations that make electrons heavier are left out.", "These are the figures of the magnetic order that is given, and can change much with that order.", "The remaining notes are on the crystal's structure and ground state.", "r²SCAN puts the magnetic metals Cr, Fe and Co too low in energy beside many of their compounds, so one that has been made can seem unstable, most of all where that element is among its competing phases."], "caution": "The crystal's structure or ground state is in some doubt; see the notes after the results.", "structure": {"cell": {"a": 4.992, "b": 5.148, "c": 5.294, "alpha": 79.19, "beta": 75.91, "gamma": 84.65}, "sites": [["Zr", "2i", 0.1704, 0.2261, 0.0312], ["Zr", "2i", 0.2641, 0.6696, 0.3898], ["Co", "2i", 0.3666, 0.7139, 0.8666], ["Ni", "2i", 0.2556, 0.1196, 0.544]], "relaxed_in": "r²SCAN", "starting_structure": "a calculated one from the Alexandria database"}, "values": {"plasma_frequency_eV": 2.36, "rms_fermi_velocity_1e5_m_per_s": 2.21, "resistivity_times_mean_free_path_1e-16_ohm_m2": 21.5, "lowest_plasma_frequency_eV": 2.23, "highest_plasma_frequency_eV": 2.58, "resistivity_times_mean_free_path_along_best_axis_1e-16_ohm_m2": 18.1, "resistivity_times_mean_free_path_along_worst_axis_1e-16_ohm_m2": 24.5}, "ground_state": {"method": "r²SCAN", "program": "dft", "energy_above_hull_meV_per_atom": 103, "magnetic_order": "antiferromagnetic", "kind_of_order_is_decided_in_this_method": false}, "notes_on_the_results": {"notes": ["The plasma frequency is 2.58 eV at 23° from a, 2.26 at 2° from [1−1−1] and 2.23 at 9° from [01−1], with a root mean square of 2.36. On their own k-mesh, these sums have 0.71 states per eV and atom at the Fermi level.", "The resistivity times λ is 18.1 × 10⁻¹⁶ Ω m² at 22° from [111], 22.8 at 20° from the normal to the ab plane and 24.5 at 19° from the normal to the ac plane, with a harmonic mean of 21.5.", "The remaining notes are on the crystal's structure and ground state.", "Another structure of this formula, one from the Materials Project in space group Amm2, lies 56 meV per atom below the crystal.", "The magnetic order is undecided, since the lowest states are too close to rank with confidence. DFT often gives a metal weak moments that the real one lacks, so this one's may not be real."]}, "run_times": {"this_property": ["r²SCAN single point with band energies, 45 runs (16 atoms, 384 k-points, spin-polarised): from 76 s (bands at 360 k-points) to 5.0 min (bands at 361 k-points) on 16 vCPUs, summing to 1.9 h.", "BoltzTraP2, band interpolation and Boltzmann transport, 3 runs (16 atoms, 20 bands): from 4 s (162 irreducible k-points) to 10 s (1,156 irreducible k-points) on 4 vCPUs (Intel Xeon), summing to 19 s.", "BoltzTraP2, band interpolation and Boltzmann transport, 2 runs (16 atoms, 20 bands): 24 s (3,193 irreducible k-points) and 3.2 min (9,005 irreducible k-points) on 32 vCPUs.", "Together these used 32 vCPU-hours."]}}